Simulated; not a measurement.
{"formula": "VNiP", "space_group": "Pnma", "property": "altermagnetism and spin splitting", "method": {"name": "r²SCAN", "program": "dft", "known_error": "Its classing of a given order agreed with a second analysis for all 137 antiferromagnets in our tests, so it is as sure as the calculated order and structure."}, "notes": ["In the calculated order, spins are opposed in half of the V–V pairs at 2.91 Å and in all at 3.13 Å. The real crystal's pattern can be another."], "caution": "The crystal's structure or ground state is in some doubt; see the notes after the results.", "structure": {"cell": {"a": 5.85, "b": 3.514, "c": 6.807}, "sites": [["V", "4c", 0.0273, 0.25, 0.1687], ["Ni", "4c", 0.1438, 0.25, 0.5649], ["P", "4c", 0.2654, 0.25, 0.8748]], "relaxed_in": "r²SCAN", "starting_structure": "a calculated one from the Materials Project"}, "values": {"is_altermagnet": false, "largest_spin_moment_within_a_sphere_μB": 1.28, "best_other_order_less_best_altermagnet_meV_per_magnetic_atom": -60}, "ground_state": {"method": "r²SCAN", "program": "dft", "energy_above_hull_meV_per_atom": 0, "magnetic_order": "antiferromagnetic"}, "notes_on_the_results": {"notes": ["It isn't an altermagnet, since a translation takes one spin's atoms to the other's, which makes the two spins' bands the same at every k-point. Of the orders that were searched, the best altermagnet lies 60 meV per V higher. That compares the best order of each sort on the structure and k-points of the search's rougher runs, and so leaves out what each gains by relaxing.", "The remaining notes are on the crystal's structure and ground state.", "Only some starts reach its moments, and DFT often gives such a metal moments that the real one lacks, so this one's may not be real."]}}